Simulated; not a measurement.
{"formula": "Sn5Te4S", "space_group": "R3m", "property": "relaxed structure and formation energy", "method": {"name": "r²SCAN+rVV10", "program": "our DFT code"}, "notes": ["A learned potential took the relaxation's first steps, and DFT finished it. No distortion of lower symmetry was looked for, except any that an order of spins or orbitals brings, so the crystal may be unstable against one.", "The hull is built from a list of measured and predicted phases of these elements, in the same method. Most of those were relaxed by a learned potential and then loosely by DFT, which in a few left the potential's cell as it was.", "A label such as Sn1 counts that element's sites, in the structure's order.", "The formation energy is relative to grey Sn, trigonal Te and orthorhombic S₈.", "Our list of phases has no other structure of this formula, so none was compared."], "caution": "Some of these results are doubtful; see the notes after them.", "values": {"formation_energy_eV_per_atom": -0.302, "energy_above_hull_meV_per_atom": 29, "cohesive_energy_eV_per_atom": 3.34, "band_gap_eV": 0.1, "gap_is_direct": false, "least_direct_gap_eV": 0.12, "density_g_per_cm3": 6.27, "volume_Å3_per_atom": 30.1, "magnetic_order": "none", "formation_energy_with_spin_orbit_eV_per_atom": -0.289, "band_gap_with_spin_orbit_eV": 0.0, "states_at_fermi_level_with_spin_orbit_per_eV_per_atom": 0.001, "dimensions_of_bonding": 3, "is_polar": true, "nearest_neighbours_Å": {"Sn–S": 2.88, "Sn–Te": 3.1}, "neighbours": {"Sn1": "3 S at 2.88 Å and 3 Te at 3.22 Å [SnS₃Te₃ octahedron, angles 86 to 100°]", "Sn2, Sn4 and Sn5": "6 Te at 3.10 to 3.22 Å [SnTe₆ octahedron]", "Sn3": "3 S at 3.01 Å and 3 Te at 3.10 Å", "Te1, Te2, Te3 and Te4": "6 Sn at 3.10 to 3.22 Å", "S": "6 Sn (3 at 2.88 and 3 at 3.01 Å)"}, "shortest_distances_of_other_pairs_Å": {"Sn–Sn": 3.91}, "lowest_mixture_of_other_formulas": [{"formula": "SnTe", "space_group": "Fm-3m", "share_of_atoms": 0.8, "formation_energy_eV_per_atom": -0.283, "structure_is_from": "the Materials Project"}, {"formula": "SnS", "space_group": "Pnma", "share_of_atoms": 0.2, "formation_energy_eV_per_atom": -0.522, "structure_is_from": "the Materials Project"}], "energy_above_that_mixture_meV_per_atom": 29}, "structure": {"cell": {"a": 4.398, "c": 53.9}, "sites": [["Sn", "3a", 0, 0, 0], ["Sn", "3a", 0, 0, 0.1944], ["Sn", "3a", 0, 0, 0.3886], ["Sn", "3a", 0, 0, 0.5972], ["Sn", "3a", 0, 0, 0.7915], ["Te", "3a", 0, 0, 0.0882], ["Te", "3a", 0, 0, 0.2967], ["Te", "3a", 0, 0, 0.4911], ["Te", "3a", 0, 0, 0.8939], ["S", "3a", 0, 0, 0.6918]], "relaxed_in": "r²SCAN+rVV10", "before_relaxation": {"source": "a calculated one, made by putting other elements into a structure from the Materials Project or the Crystallography Open Database and relaxing it with the learned potential PET-OMat", "space_group": "R3m", "cell": {"a": 4.428, "c": 55.366}, "sites": [["Sn", "3a", 0, 0, 0], ["Sn", "3a", 0, 0, 0.1944], ["Sn", "3a", 0, 0, 0.3887], ["Sn", "3a", 0, 0, 0.5973], ["Sn", "3a", 0, 0, 0.7915], ["Te", "3a", 0, 0, 0.0873], ["Te", "3a", 0, 0, 0.2956], ["Te", "3a", 0, 0, 0.49], ["Te", "3a", 0, 0, 0.8927], ["S", "3a", 0, 0, 0.6907]]}}, "notes_on_the_results": {"notes": ["The values with spin–orbit coupling rest on a further run, with no atom moved. All the others leave it out. In our tests on six compounds, our DFT code and VASP differed by 0.01 eV per atom on average in the coupling's effect on the formation energy. The states at the Fermi level that it has with the coupling are averaged over about 0.1 eV, and the mesh of k-points doesn't resolve so few.", "With a gap as narrow as this crystal's, r²SCAN+rVV10 can put the wrong valley lowest, as it does in Ge.", "Through their 3 Te and 3 S, Sn1 and Sn3 each share edges with 12 Sn, and corners with 6 Sn (Sn–S/Te–Sn 176 to 177°). Through their 6 Te, Sn2, Sn4 and Sn5 each share edges with 12 Sn, and corners with 6 Sn (Sn–Te–Sn 177°).", "No moments survive from a start with parallel spins.", "The band gap is indirect, from the zone-boundary point k = (0, 0, 1.5) to a point near k = (0.48, 0, 0.33). The least direct gap lies at a point near k = (0.49, 0.01, 0.5). Here k is in the reciprocal axes of the conventional cell.", "With spin–orbit coupling it has no gap, as the valence and conduction bands overlap by at least 0.02 eV.", "In r²SCAN+rVV10, a gap as narrow as this crystal's is often half the real one, or less."], "on_the_method": {"known_error": "On compounds with a large volume per atom in our tests, it missed measured formation enthalpies by 0.06 eV per atom and volumes by 1.7% on average. Its competing phases and elements may have used any of our builds. Put on one zero, their energies agreed within 0.13 meV per atom in nine of ten, but about one magnetic run in fifty ended in another state."}}, "run_times": {"relaxation_and_ground_state": ["The learned potential PET-MAD, first guess at the structure, which DFT may not use (10 atoms): 13 s on 4 vCPUs (Intel Xeon).", "Our DFT code, r²SCAN+rVV10 single point, 2 runs (10 atoms): 8 s (25 k-points, spin-polarised) and 9 s (49 k-points) on 4 vCPUs.", "Our DFT code, r²SCAN+rVV10 relaxation, 2 runs (10 atoms): 30 s (169 k-points, 7 steps) and 50 s (100 k-points, 10 steps) on 4 vCPUs.", "Our DFT code, r²SCAN+rVV10 single point with band energies, 3 runs (10 atoms, 100 k-points): from 14 s (bands at 11 k-points) to 31 s (bands at 56 k-points) on 4 vCPUs (Intel Xeon), summing to 72 s.", "Our DFT code, r²SCAN+rVV10 single point with band energies, 2 runs (10 atoms, 100 k-points): 7 s (bands at 48 k-points) and 7 s (bands at 49 k-points) on 16 vCPUs (AMD EPYC).", "Our DFT code, r²SCAN+rVV10+SOC single point with band energies (10 atoms, 49 k-points, bands at 10 k-points): 49 s on 4 vCPUs (Intel Xeon 6975P-C).", "Our DFT code, r²SCAN+rVV10+SOC single point with band energies (10 atoms, 49 k-points, with a search for the band edges over many further k-points): 78 s on 16 vCPUs (AMD EPYC).", "Our DFT code, r²SCAN+rVV10+SOC single point with density of states (10 atoms, 100 k-points, 800-point k-mesh for the density of states): 34 s on 16 vCPUs (AMD EPYC).", "Together these used 49 vCPU-minutes."]}}